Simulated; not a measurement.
{"formula": "Sr3UZr2N6", "space_group": "C2/m", "property": "Bader charges", "method": {"name": "r²SCAN, with Bader's analysis of the density", "program": "our DFT code", "known_error": "In our tests on over 100 crystals, our DFT code's and VASP's mean charges of an element differed by 0.01 e in the median, and by about 0.3 e at most, in perchlorates, where our DFT code's match a calculation with all the electrons."}, "notes": ["A Bader charge is not an oxidation state: in a salt it's usually smaller, and in an alloy it also counts how the atoms share the space.", "Our own script averages the atoms' charges, and gives any maximum of the density on a bond between two like atoms of a non-metal or metalloid to those atoms.", "Electrons between the atoms, as in an electride, count as an atom's unless the density has a maximum there.", "The values leave out spin–orbit coupling.", "The remaining notes are on the crystal's structure and ground state.", "A partly filled 5f shell has several states in r²SCAN, and a calculation can end in one that is up to 0.1 eV per atom above the lowest, with another gap and another ranking of the magnetic orders. In our tests, r²SCAN's volumes for metals with moments on uranium ran from 4% too small to 7% too large. In our tests against measurement, r²SCAN bound U₂N₃ too strongly, by 0.12 to 0.15 eV per atom, though it had UN's formation energy right.", "DFT can miss strong correlation in the 5f bands of uranium, so the real states at the Fermi level may be quite different.", "r²SCAN can give a metal moments that are too large, or that the real one lacks, and can choose the wrong order."], "caution": "The crystal's structure or ground state is in some doubt; see the notes after the results.", "structure": {"cell": {"a": 5.931, "b": 10.267, "c": 6.253, "beta": 108.43}, "sites": [["Sr", "2a", 0, 0, 0], ["Sr", "4g", 0, 0.3308, 0], ["U", "2d", 0, 0.5, 0.5], ["Zr", "4h", 0, 0.1664, 0.5], ["N", "4i", 0.2338, 0, 0.6976], ["N", "8j", 0.2318, 0.334, 0.6976]], "relaxed_in": "r²SCAN", "starting_structure": "a calculated one from the Alexandria database"}, "values": {"mean_charges_e": {"Sr": 1.35, "U": 2.28, "Zr": 2.24, "N": -1.8}, "mean_basin_volumes_Å3": {"Sr": 16.7, "U": 16.2, "Zr": 11.8, "N": 15.1}}, "ground_state": {"method": "r²SCAN", "program": "our DFT code", "energy_above_hull_meV_per_atom": 1, "magnetic_order": "antiferromagnetic", "kind_of_order_is_decided_in_this_method": false}, "notes_on_the_results": {"notes": ["The remaining notes are on the crystal's structure and ground state.", "The ground state's moments on uranium are the spins alone, without the orbital moments that spin–orbit coupling brings. The real moments on uranium, and their order, may be quite different, and in many such metals they vanish.", "The magnetic order is undecided, since the lowest states are too close to rank with confidence."]}, "run_times": {"this_property": ["Our DFT code, r²SCAN single point with Bader charges (24 atoms, 288 k-points, spin-polarised): 62 s on 16 vCPUs (AMD EPYC)."]}}